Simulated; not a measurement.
{"material": "amorphous SiO₂/largely crystalline HfO₂ with an oxide layer of 75% Ba and 25% Gd", "family": "dipole layers between amorphous silica and largely crystalline hafnia", "design": {"dopant": "Gd", "codopant": "Ba", "share": 75}, "added_cations_1e14_per_cm2": {"Ba": 5.44, "Gd": 1.81}, "method": "Learned potentials made this structure. NEP89 quenched the two films, and PET-MAD relaxed them, and then, with every mass set to 25 u, melted the middle of the stack at 5000 K, held it at 3200 K for 4.5 ps, cooled it to 1400 K in 9 ps and then to 100 K, and relaxed it. r²SCAN in VASP at 420 eV (PAW, Γ point, dipole correction) then relaxed it for up to 12 steps, towards 0.12 eV/Å. Atoms tagged 0 stayed where the potentials put them, and those tagged 2 moved as one body. A threshold shift is the vacuum step of a blank, which is the same stack with a layer of HfO₂, less this stack's. The learned potential is poor for open 4f shells, so it melted Y in place of Gd, and only the DFT relaxation tells the two apart. There Gd is trivalent, with its 4f electrons held in the core, so their levels are left out of the gap. Our DFT code has no PAW file of Eu, Gd or Yb with 4f in the core, so VASP calculated these cells. The undoped ones are our DFT code's.", "check_against_measurements": "This method missed its check: for six elements, differences between mean shifts were 0.32 V off, where 0.25 was allowed and predicting no change gives 0.44. That supports a large change's direction, and not its size. The other quantities are unchecked. No measured shift was compared for Ba. Measured with Gd alone, in other stacks: about −0.35 V from a cap of unknown dose, though +0.11 V without the gate's silicon overlayer (Caraveo-Frescas et al., Applied Physics Letters, 2012).", "limits": "There is no silicon channel, gate metal or fixed charge, and the layer was put at the interface by hand. The potentials have no explicit long-range electrostatics. PET-MAD's energies favour large dipoles more than r²SCAN's do, so it probably exaggerates differences between layers. The slab's free faces can set its gap. The melt's height is fixed by an assumed volume for each oxide, which the added thickness mostly repeats.", "note": "This is one small glass. Its step scatters from glass to glass by 0.6 to 1.2 V, depending on the layer, so only the mean of many is a prediction. A state's shares are of its weight inside VASP's PAW spheres, and another division would give other shares.", "zero_of_the_shifts": "The blank only adds HfO₂ to HfO₂, which should shift nothing, yet its vacuum step lies 0.26 ± 0.05 V from that of the stack with no layer, for an unknown cause. So the zero of these shifts is unsure by about that much, and those from the blank were mostly more negative than the measured ones.", "threshold_shift_of_all_cells_V": {"mean": -1.005, "standard_error": 0.079, "cells": 126, "mean_from_the_stack_with_no_layer": -0.74}, "r2SCAN": {"vacuum_step_hafnia_less_silica_eV": 0.268, "slab_gap_eV": 3.692, "highest_filled_state_shares": {"O": 0.94, "Si": 0.0, "Hf": 0.05, "Ba": 0.0, "Gd": 0.0}, "lowest_empty_state_shares": {"O": 0.48, "Si": 0.47, "Hf": 0.01, "Ba": 0.02, "Gd": 0.02}, "threshold_shift_V": -1.234, "largest_force_left_eV_per_angstrom": 0.217, "dopants": {"Ba": {"effective_coordination_number": 5.3, "oxygen_bond_angstrom": 2.683, "share_of_its_oxygens_on_Si": 0.31, "share_of_its_oxygens_on_Hf": 0.78}, "Gd": {"effective_coordination_number": 5.01, "oxygen_bond_angstrom": 2.272, "share_of_its_oxygens_on_Si": 0.64, "share_of_its_oxygens_on_Hf": 0.45}}, "Si_O_Si_bridges": 41, "oxygens_on_one_Si": 14, "O_O_bonds": 0}, "HSE06_on_that_structure": {"slab_gap_eV": 4.629}, "structure_from_the_learned_potentials": {"cell_angstrom": [10.5, 10.5, 29.0], "elements": "O Si Si Si O O O Si O O O O O O O Si O O Si Si O O Si O O Si O O Si O Si O Si O Si O O O Si O O O O O Si Si O O O Si O O O O Si O O Si O O O O O Si O Si O Si Si Si O O O O Hf O O O Hf Hf O Hf O Hf Hf O O Hf O O O O Hf O O O O Hf Hf O O O Hf O O Hf O O O O Hf O Hf Hf O O Hf Hf Hf O O O O O O O O O Hf O O Hf Hf Hf Hf O O O O Hf O O O O O O Ba O Ba Ba O O Gd Ba O Ba O O O Gd Ba", "tags": "00010101100101010011101101110001011110000001000010010101011110101100010112121211111222221212111212222222112122211212121121221211112122121122211111111111111111111", "positions_angstrom": [[7.743, 0.365, 5.343], [9.655, 6.299, 7.962], [7.18, 1.645, 6.218], [8.506, 7.164, 10.641], [1.966, 5.513, 5.546], [2.876, 3.827, 9.555], [10.245, 7.582, 7.177], [2.236, 9.314, 10.092], [1.539, 0.186, 10.685], [6.762, 8.245, 5.149], [7.498, 1.3, 7.796], [9.575, 0.767, 10.05], [8.402, 5.485, 7.312], [4.64, 9.84, 13.034], [0.429, 5.288, 7.884], [9.028, 10.434, 16.684], [3.124, 0.401, 6.57], [3.268, 7.054, 7.308], [1.183, 7.808, 14.529], [2.029, 3.802, 10.909], [7.095, 6.909, 9.848], [9.973, 4.476, 5.592], [5.77, 6.465, 10.666], [5.666, 7.812, 11.693], [5.882, 6.712, 7.136], [1.855, 6.902, 11.795], [8.379, 0.281, 12.347], [8.978, 8.731, 10.708], [1.796, 0.036, 7.44], [5.55, 1.588, 6.019], [4.544, 6.226, 7.894], [1.52, 7.948, 10.594], [3.195, 3.532, 7.986], [9.533, 6.522, 9.548], [2.697, 2.803, 13.864], [1.418, 1.824, 14.008], [2.841, 3.166, 12.167], [1.057, 1.199, 8.334], [6.973, 10.341, 8.345], [4.412, 6.795, 5.01], [4.245, 4.676, 7.512], [9.366, 8.758, 5.158], [4.045, 2.17, 8.095], [3.298, 7.4, 12.36], [7.913, 9.271, 5.738], [8.308, 4.665, 5.914], [7.144, 5.593, 5.111], [2.264, 9.379, 8.485], [2.474, 4.17, 14.705], [2.872, 6.86, 5.73], [5.365, 10.351, 7.987], [4.611, 6.428, 9.506], [7.734, 9.245, 7.387], [3.753, 9.381, 10.669], [6.051, 6.814, 5.524], [0.758, 2.77, 10.596], [7.751, 3.126, 5.888], [8.537, 10.27, 10.856], [0.148, 6.968, 15.47], [1.096, 9.376, 14.414], [2.563, 7.186, 15.225], [1.903, 3.441, 6.974], [8.413, 6.504, 12.086], [0.908, 4.65, 6.451], [1.623, 5.336, 11.316], [4.32, 8.654, 12.042], [0.64, 10.018, 6.469], [0.274, 8.526, 5.978], [4.538, 0.976, 7.137], [0.588, 1.272, 9.895], [1.712, 7.989, 5.34], [7.13, 10.353, 9.955], [7.947, 5.472, 14.726], [2.056, 5.797, 22.169], [7.138, 1.178, 18.769], [10.03, 2.302, 21.962], [6.081, 7.378, 20.346], [2.057, 9.298, 22.172], [4.507, 2.363, 19.886], [1.808, 5.72, 19.327], [8.032, 1.288, 16.841], [9.668, 2.743, 16.385], [8.426, 4.128, 17.179], [3.523, 9.296, 23.569], [6.187, 0.553, 22.468], [7.303, 2.305, 22.17], [4.775, 5.803, 21.985], [6.187, 7.551, 22.468], [6.553, 9.867, 18.085], [4.818, 0.55, 23.942], [0.744, 4.143, 20.272], [7.633, 4.053, 23.986], [4.491, 6.995, 16.375], [3.333, 7.12, 19.76], [8.726, 2.273, 19.401], [7.3, 9.303, 22.173], [10.492, 4.379, 15.544], [3.523, 2.296, 23.57], [8.78, 2.302, 23.55], [10.072, 7.552, 23.917], [7.632, 0.554, 23.985], [10.028, 5.801, 21.962], [3.522, 5.797, 23.567], [4.775, 9.302, 21.986], [5.653, 6.485, 18.007], [10.34, 9.065, 19.772], [2.375, 7.546, 23.986], [8.635, 8.027, 19.924], [2.375, 4.047, 23.985], [4.818, 7.548, 23.943], [0.943, 0.547, 22.45], [0.677, 2.503, 17.814], [1.675, 5.451, 16.054], [0.943, 4.046, 22.448], [8.189, 7.063, 17.469], [2.374, 0.546, 23.99], [9.082, 5.848, 16.293], [8.78, 5.8, 23.55], [0.13, 2.273, 19.701], [3.036, 5.683, 17.479], [10.073, 4.048, 23.918], [4.003, 8.861, 17.414], [10.07, 0.551, 23.918], [4.818, 4.05, 23.944], [1.53, 9.215, 18.548], [4.776, 2.303, 21.987], [6.039, 4.122, 20.32], [3.439, 0.749, 19.359], [3.32, 9.166, 19.218], [0.793, 7.331, 20.287], [2.058, 2.295, 22.172], [4.902, 5.764, 19.804], [0.942, 7.548, 22.448], [8.779, 9.301, 23.55], [7.088, 8.087, 18.721], [7.302, 5.802, 22.171], [3.437, 4.237, 19.716], [0.6, 0.455, 20.341], [7.633, 7.551, 23.984], [6.187, 4.052, 22.468], [10.028, 9.301, 21.962], [5.614, 2.315, 18.169], [6.038, 0.914, 20.378], [5.703, 7.956, 15.119], [4.14, 2.114, 14.198], [0.883, 7.042, 13.072], [4.948, 1.469, 11.702], [9.017, 2.361, 14.51], [9.699, 4.472, 13.032], [6.038, 10.278, 15.281], [8.549, 9.645, 15.381], [0.466, 5.681, 17.825], [6.363, 6.436, 13.643], [2.305, 0.505, 16.519], [5.022, 5.506, 15.156], [6.124, 3.508, 15.88], [9.236, 9.892, 18.185], [10.378, 0.694, 16.166], [5.771, 5.267, 11.708], [10.016, 0.479, 13.936], [8.662, 5.252, 19.798]]}, "structure_after_r2SCAN": {"cell_angstrom": [10.5, 10.5, 29.0], "elements": "O Si Si Si O O O Si O O O O O O O Si O O Si Si O O Si O O Si O O Si O Si O Si O Si O O O Si O O O O O Si Si O O O Si O O O O Si O O Si O O O O O Si O Si O Si Si Si O O O O Hf O O O Hf Hf O Hf O Hf Hf O O Hf O O O O Hf O O O O Hf Hf O O O Hf O O Hf O O O O Hf O Hf Hf O O Hf Hf Hf O O O O O O O O O Hf O O Hf Hf Hf Hf O O O O Hf O O O O O O Ba O Ba Ba O O Gd Ba O Ba O O O Gd Ba", "tags": "00010101100101010011101101110001011110000001000010010101011110101100010112121211111222221212111212222222112122211212121121221211112122121122211111111111111111111", "positions_angstrom": [[7.743, 0.365, 5.343], [9.655, 6.299, 7.962], [7.18, 1.645, 6.218], [8.515, 7.096, 10.686], [1.966, 5.513, 5.546], [2.831, 3.804, 9.538], [10.245, 7.582, 7.177], [2.199, 9.261, 10.092], [1.504, 0.132, 10.675], [6.762, 8.245, 5.149], [7.498, 1.3, 7.796], [9.544, 0.666, 10.014], [8.402, 5.485, 7.312], [4.554, 9.722, 13.033], [0.429, 5.288, 7.884], [8.702, 10.102, 16.533], [3.124, 0.401, 6.57], [3.268, 7.054, 7.308], [0.89, 7.562, 14.575], [1.951, 3.755, 10.877], [7.104, 6.831, 9.886], [9.973, 4.476, 5.592], [5.766, 6.394, 10.681], [5.622, 7.733, 11.694], [5.882, 6.712, 7.136], [1.786, 6.824, 11.794], [8.166, 0.367, 12.251], [8.918, 8.686, 10.833], [1.796, 0.036, 7.44], [5.55, 1.588, 6.019], [4.544, 6.226, 7.894], [1.471, 7.906, 10.607], [3.195, 3.532, 7.986], [9.538, 6.569, 9.526], [2.442, 2.641, 13.782], [1.128, 1.706, 13.688], [2.749, 3.106, 12.13], [1.057, 1.199, 8.334], [6.973, 10.341, 8.345], [4.412, 6.795, 5.01], [4.245, 4.676, 7.512], [9.366, 8.758, 5.158], [4.045, 2.17, 8.095], [3.249, 7.3, 12.344], [7.913, 9.271, 5.738], [8.308, 4.665, 5.914], [7.144, 5.593, 5.111], [2.264, 9.379, 8.485], [2.126, 3.973, 14.666], [2.872, 6.86, 5.73], [5.365, 10.351, 7.987], [4.622, 6.41, 9.498], [7.734, 9.245, 7.387], [3.721, 9.291, 10.644], [6.051, 6.814, 5.524], [0.683, 2.729, 10.538], [7.751, 3.126, 5.888], [8.459, 10.228, 10.839], [-0.194, 6.622, 15.355], [0.793, 9.128, 14.558], [2.214, 6.969, 15.411], [1.903, 3.441, 6.974], [8.489, 6.342, 12.072], [0.908, 4.65, 6.451], [1.559, 5.287, 11.265], [4.263, 8.56, 12.014], [0.64, 10.018, 6.469], [0.274, 8.526, 5.978], [4.538, 0.976, 7.137], [0.55, 1.218, 9.892], [1.712, 7.989, 5.34], [7.082, 10.274, 9.929], [7.628, 5.221, 14.688], [1.412, 5.255, 22.055], [6.583, 0.802, 18.707], [9.385, 1.76, 21.848], [5.442, 6.884, 20.222], [1.413, 8.756, 22.058], [3.901, 1.869, 19.811], [1.22, 5.238, 19.346], [7.72, 0.943, 16.869], [9.25, 2.441, 16.337], [8.026, 3.849, 17.134], [2.878, 8.754, 23.455], [5.543, 0.012, 22.353], [6.658, 1.763, 22.056], [4.13, 5.261, 21.871], [5.543, 7.01, 22.354], [6.451, 9.514, 17.883], [4.173, 0.008, 23.828], [0.124, 3.665, 20.202], [6.988, 3.512, 23.872], [4.088, 6.642, 16.434], [2.731, 6.521, 19.94], [8.1, 1.931, 19.359], [6.655, 8.761, 22.058], [10.154, 4.054, 15.559], [2.878, 1.754, 23.455], [8.135, 1.76, 23.436], [9.427, 7.01, 23.803], [6.987, 0.013, 23.871], [9.384, 5.259, 21.848], [2.877, 5.255, 23.453], [4.13, 8.76, 21.872], [5.241, 5.756, 17.912], [9.84, 8.566, 19.63], [1.73, 7.004, 23.872], [7.996, 7.781, 19.676], [1.73, 3.505, 23.871], [4.174, 7.006, 23.828], [0.298, 0.005, 22.336], [0.146, 2.078, 17.857], [1.288, 5.145, 16.067], [0.298, 3.505, 22.333], [7.626, 6.707, 17.336], [1.73, 0.004, 23.876], [8.728, 5.566, 16.288], [8.135, 5.259, 23.436], [-0.515, 1.811, 19.681], [2.609, 5.285, 17.544], [9.428, 3.506, 23.804], [4.075, 8.199, 18.021], [9.426, 0.01, 23.804], [4.174, 3.508, 23.829], [1.327, 8.58, 18.844], [4.131, 1.762, 21.872], [5.414, 3.577, 20.217], [2.895, 0.208, 19.508], [3.069, 8.578, 19.682], [0.089, 6.754, 20.205], [1.413, 1.754, 22.057], [4.296, 5.214, 19.663], [0.298, 7.006, 22.333], [8.134, 8.759, 23.436], [6.396, 7.671, 18.544], [6.657, 5.26, 22.056], [2.838, 3.671, 19.636], [-0.051, -0.041, 20.232], [6.988, 7.009, 23.87], [5.543, 3.51, 22.354], [9.383, 8.76, 21.848], [4.986, 1.774, 18.046], [5.489, 0.337, 20.262], [5.29, 7.764, 15.367], [3.888, 1.984, 14.154], [0.813, 6.918, 13.064], [4.931, 1.452, 11.847], [8.633, 2.138, 14.464], [9.452, 4.191, 13.034], [5.705, 10.139, 15.3], [8.179, 9.406, 15.193], [-0.001, 5.374, 17.758], [6.048, 6.315, 13.754], [1.654, -0.15, 17.052], [4.618, 5.307, 15.072], [5.672, 3.376, 16.057], [9.305, 9.374, 17.838], [9.998, 0.494, 15.995], [5.707, 5.179, 11.706], [9.82, 0.311, 13.82], [8.04, 4.901, 19.697]]}, "run_times": ["melt and quench of 2 cells with the learned potential PET-MAD, 64 runs (161 atoms): 1,948 to 7,378 s each on 4 vCPUs (AMD EPYC, Intel Xeon).", "r²SCAN relaxation in VASP, 126 runs (161 atoms): 1,208 to 7,001 s each on 16 vCPUs (AMD EPYC, Intel Xeon).", "HSE06 single point in VASP, 4 runs (161 atoms): 1,937 to 2,268 s each on 16 vCPUs (AMD EPYC)."]}